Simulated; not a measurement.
{"formula": "Ba2Re6S11", "space_group": "R-3c", "property": "orbital make-up of the electronic states", "method": {"name": "r²SCAN, with Löwdin's projections of the states", "program": "our DFT code", "known_error": "In our tests on 61 crystals, our DFT code and VASP agreed within 0.05 eV on a centre and 1 point on a share nine times in ten, but another choice of orbitals often changes a share by 10 to 60% of itself, and typically moves a centre by 0.1 eV, or by 0.3 for an early metal's d and 0.7 for a metal's p."}, "notes": ["Our DFT code projects the states on free atoms' orbitals, made orthogonal by Löwdin's method, and our own script averages over energy, so counts and shares are approximate.", "A shell's centre is the mean energy of the middle 80% of its filled states, over all its element's atoms, and its marks are the means around their 10% and 90% points. Its count includes its share of the bonds, so a formally empty shell has one too.", "Energies are from the valence-band top, and states are counted down to −12 eV, or −17 for Ba 5p and S 3p. A shell may have gaps between its marks, so its centre is a mean and needn't be a level. Weight in a distant band can pull a mark far out, and the centre too.", "The shares of the highest filled and the lowest empty state are means over any states that are degenerate with them. Those within 0.3 eV can differ, since a flatter band nearby can outweigh that state.", "The rest of the states lies in shells that aren't named, such as most elements' outer s, or in no orbital, as between the atoms. Most metals' empty p shells aren't projected on, so their neighbours' counts and shares take in part of that weight.", "The empty d shell of Ba is projected on for the shares, and not for the counts.", "The d shell of Ba is wide enough to take in part of the neighbours' states, so its weight in the filled states can be too high.", "These states are calculated without spin–orbit coupling, which would split Ba 5p and Re 5d.", "The remaining notes are on the crystal's structure and ground state.", "The gap in r²SCAN is typically 20 to 30% too narrow, by our tests.", "With spin–orbit coupling a gap in r²SCAN is usually too narrow, so it needn't be nearer the real one than the gap without."], "caution": "The crystal's structure or ground state is in some doubt; see the notes after the results.", "structure": {"cell": {"a": 9.247, "c": 32.119}, "sites": [["Ba", "12c", 0, 0, 0.1884], ["Re", "36f", 0.0216, 0.1721, 0.4664], ["S", "12c", 0, 0, 0.0908], ["S", "18e", 0.7315, 0, 0.25], ["S", "36f", 0.0133, 0.3872, 0.1968]], "relaxed_in": "r²SCAN", "starting_structure": "a measured one from the Crystallography Open Database"}, "values": {"filled_shells": {"Ba 5p": {"electrons_per_atom": 6.0, "centre_eV": -13.33, "lower_mark_eV": -14.1, "upper_mark_eV": -12.5}, "Re 5d": {"electrons_per_atom": 5.5, "centre_eV": -3.66, "lower_mark_eV": -6.5, "upper_mark_eV": -1.1}, "S 3p": {"electrons_per_atom": 4.6, "centre_eV": -3.56, "lower_mark_eV": -6.3, "upper_mark_eV": -1.0}}, "shares_within_0.3_eV_of_the_valence_band_top_percent": {"S 3p": 75, "Re 5d": 21, "Ba 5d": 2, "the rest": 2}, "shares_within_0.3_eV_of_the_conduction_band_bottom_percent": {"Re 5d": 75, "S 3p": 12, "Ba 5d": 6, "the rest": 6}, "shares_of_the_highest_filled_state_percent": {"S 3p": 77, "Re 5d": 18, "Ba 5d": 3, "the rest": 2}, "shares_of_the_lowest_empty_state_percent": {"Re 5d": 71, "S 3p": 13, "Ba 5d": 9, "the rest": 7}}, "ground_state": {"method": "r²SCAN", "program": "our DFT code", "energy_above_hull_meV_per_atom": 0, "magnetic_order": "none"}, "notes_on_the_results": {"notes": ["The highest energy at which Ba 5p holds most of the states is −12.99 eV, and the next band begins 0.65 eV above that.", "The remaining notes are on the crystal's structure and ground state.", "The ground state's band edges weren't searched for again with spin–orbit coupling, so its gap with that may be too wide."]}, "run_times": {"this_property": ["Our DFT code, r²SCAN single point with density of states, 2 runs (38 atoms, 4×4×4 k-mesh, 7×7×7 k-mesh for the density of states): 76 s to 1.7 min each on 16 vCPUs (AMD EPYC).", "Of these, the runs added for the analysis of the shells (methods run: r²SCAN) used 27 vCPU-minutes.", "Of these, the runs added for the analysis of the band edges (methods run: r²SCAN) used 20 vCPU-minutes.", "A calculation may also rest on runs that weren't added for it."]}}